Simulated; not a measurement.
{"reaction": "[Ga(CH₃N₅)₂(OH)₂(H₂O)₂]⁺ ⇌ [Ga(CH₂N₅)(CH₃N₅)(OH)₂(H₂O)] + H₂O + H⁺", "what": "Loss of a proton from Ga(III) with 2 × 5-aminotetrazolate, at a net charge of +1", "ligand": {"name": "5-aminotetrazolate", "as_a_neutral_molecule": "CH₃N₅", "SMILES_without_its_movable_protons,_and_with_its_donors_numbered": "Nc1[n-:1][n:2][n:3][n:4]1"}, "about": "An equilibrium in water at 25 °C and infinite dilution, of the sort that decides what wet etches, cleans and polishes dissolve and keep in solution. A complex here has one central atom, and is given in its lowest form found, with whatever number of bound waters that has. Ions and ligands are crossed to fill series, so many of these species would really precipitate, polymerise or react further, or form too slowly to be seen, and none of that is considered.", "series": ["Loss of a proton from M(III) with 2 × 5-aminotetrazolate, at a net charge of +1", "Loss of a proton from Ga(III) with 2 × L, at a net charge of +1", "Loss of a proton from Ga(III) with n × 5-aminotetrazolate, at a net charge of +3 − n", "Loss of a proton from Ga(III) with 2 × 5-aminotetrazolate, at a net charge of q"], "method": {"solvent": "There are two models of the water, both inside a continuum. The fuller one gives each solute 12 explicit outer waters, beyond any that are bound to its centre. The other has no outer waters. The continuum has no hydrogen bonds, and hydrates small or highly charged ions too weakly, so without outer waters a reaction that neutralises charge is often too favourable by many powers of ten.", "structures": "The learned potential OrbMol-v2, with a cheap continuum and corrections from DFT, searched the number of bound waters, the donors, the protons' places, the shape and the conformation. The lowest forms were then relaxed in B3LYP-D4 by PySCF, in C-PCM water with SMD's radii, with def2-SVP on H to F, def2-TZVP on heavier atoms (less the main groups' f functions), and diffuse functions on N, chalcogens and halogens. They were ranked by their free energy in ωB97M-V, the main method, less 8 kJ/mol for each bound water, which is our estimate of its gain from outer waters. The lowest was given outer waters, as were any close second and any likely form with one or two more bound waters, which may last only among outer ones. The lowest of those was then taken, by that method and the potential's vibrations, or by DFT's own where those were in doubt. It's used in every method. The model with no outer waters uses the form from which that cluster was begun, which needn't be its own lowest. Except under its clusters, a species is described below as it is with no outer waters.", "outer_waters": "The learned potential searched about 250 arrangements of the outer waters on that form, and B3LYP-D4 relaxed the whole of the likeliest cluster in which the solute keeps its protons and ligands. Its vibrations are from one-sided differences of DFT's forces, less the potential's estimate of their anharmonic error. A solute X has the chemical potential of X(H₂O)₁₂, less that of (H₂O)₁₂ at a twelfth of the liquid's concentration. One minimum so stands for the liquid's many arrangements. Bound waters may come off as it relaxes, which leaves more than 12 outer ones, and those further ones are subtracted at water's own chemical potential. The solute's conformation isn't searched again among the waters, so it may keep an inner hydrogen bond that they would really open. A free ligand, or an ion with only water's ligands, usually has the mean of two or three independent searches. Any CCSD(T) value with outer waters is ωB97M-V's, plus what CCSD(T) changes in the reaction without them, in which each proton is for this counted as H₃O⁺ less H₂O. There is none if a species has another form among the waters.", "free_energies": "All methods share the terms for nuclear motion: a rigid rotor with B3LYP-D4's unscaled harmonic vibrations, from differences of its forces, with Grimme's free-rotor entropy for modes under about 100 cm⁻¹. Small imaginary wavenumbers, which waters' nearly free turns often give, count as real. The terms include the spin's multiplicity and the symmetry number, which for a complex and its clusters is that of its donors on the nearest ideal polyhedron, halved if it's chiral and its ligand isn't. A linear complex has the whole molecule's, if that is larger. Other forms, conformers and orbital degeneracy aren't counted. Solutes are at 1 mol/L, and water is the pure liquid.", "energies": "Final energies are single points by PySCF, in the def2-TZVPD basis with density fitting, in SMD's continuum of water at 25 °C, with SMD18's radii for Br and I and at least 2 Å for each metal. Elements past Kr have def2's scalar-relativistic core potentials, and there is no other relativity, no spin–orbit coupling and no counterpoise correction. The second continuum is C-PCM, with 1.2 times the van der Waals radii (1.32 Å for H, and at least 2.4 Å for metals) and no surface tensions. The values in a vacuum are on the same structures. There most ions with two or more negative charges don't bind their last electrons, which only the basis holds in.", "water": "With outer waters, a water molecule's chemical potential is the step from (H₂O)₁₂ to (H₂O)₁₃, by the means of about 16 searches of each. Without them, it's that of one molecule in the continuum, at 55.34 mol/L.", "protons": "With outer waters, the proton's chemical potential is calculated, as the step from (H₂O)₁₂ to H⁺(H₂O)₁₂. Without them it isn't calculated: its hydration free energy is −1112.5 kJ/mol, which Tissandier and colleagues derived from measurements (as given by Kelly, Cramer and Truhlar, J. Phys. Chem. B 111, 408).", "properties": "Charges, spins and Wiberg's bond orders are of ωB97M-V's orbitals in SMD, in intrinsic atomic orbitals that are built on the free atoms' Hartree–Fock orbitals. The frontier levels are that calculation's too, where the lowest empty one is often a diffuse state, and the dipole is about the centre of mass.", "tests": "Of 464 species that were searched again with twice the starts, 13 came out over 14 kJ/mol lower with outer waters, which is 2.5 powers of ten in a constant, and 13 as much higher. The largest fall was 25 kJ/mol. Of 925 searches of outer waters on ions that had several, 1 ended over 25 kJ/mol above their middle one, or the lower of two. Such a stray is left out, but wouldn't be noticed in a complex with a ligand, which nearly always has only one. In 189 reactions with no outer waters, ωB97M-V/def2-QZVPPD was 2.9 kJ/mol from the main method on average (4.2% of their free energies' mean size). In 189 reactions with no outer waters, ωB97M-V by Psi4 was 0.9 kJ/mol from the main method on average (1.3% of their free energies' mean size).", "runs": "The runs below include those on rival forms, whose warnings needn't apply to the forms that are used."}, "doubts": ["Some of these results are doubtful; see the notes after them."], "results": [{"model": "with 12 outer waters", "equation": "[Ga(CH₃N₅)₂(OH)₂(H₂O)₂]⁺ ⇌ [Ga(CH₂N₅)(CH₃N₅)(OH)₂(H₂O)] + H₂O + H⁺", "known_error": "Against 183 pKa values of complexes and oxoacids that were measured, or follow from measured constants, ωB97M-V's values with 12 outer waters were 1.6 powers of ten off on average (26% of their mean size), with a mean error of −0.3. The other methods' average misses were: PBE0-D3(BJ) 2.2, r²SCAN-D4 2.6, CCSD(T) 2.1 (on 81). Between like-charged cases that differ only in the ion or the ligand, the 1548 changes were off by 55% of their measured mean size, and 90% of the 1221 of a power of ten or more had the right sign. Within one oxidation state, the 563 changes were off by 80% of their measured mean size, and 85% of the 362 of a power of ten or more had the right sign. The check of ωB97M-V, whose marks were 2 powers of ten, 50% and 85%, was missed. For the 50 with this case's charges, the mean error was −0.1, with a standard deviation of 2.5. For the 4 with this ion, the mean error was +0.5. Too few have this ligand to give an error for those.", "scatter": "Independent searches of one solute's outer waters scatter by about 6 kJ/mol, which here is a standard deviation of about 1.4 in the value.", "pKa": {"ωB97M-V": 4.9, "PBE0-D3(BJ)": 2.5, "r²SCAN-D4": 4.1}, "agreement": "The 3 methods agree in sign, and span 2.4, or 49% of ωB97M-V's value. They share the structures and the model of the water, whose errors aren't in that spread."}, {"model": "with no outer waters", "equation": "[Ga(CH₃N₅)₂(OH)₂(H₂O)₂]⁺ ⇌ [Ga(CH₂N₅)(CH₃N₅)(OH)₂(H₂O)] + H₂O + H⁺", "known_error": "Against 184 pKa values of complexes and oxoacids that were measured, or follow from measured constants, ωB97M-V's values with no outer waters were 3.7 powers of ten off on average (61% of their mean size), with a mean error of −1.6. The other methods' average misses were: PBE0-D3(BJ) 3.7, r²SCAN-D4 3.6, LC-ωPBE-D3(BJ) 3.8, CCSD(T) 4.3 (on 98). Between like-charged cases that differ only in the ion or the ligand, the 1583 changes were off by 91% of their measured mean size, and 87% of the 1256 of a power of ten or more had the right sign. Within one oxidation state, the 564 changes were off by 118% of their measured mean size, and 85% of the 363 of a power of ten or more had the right sign. The check of ωB97M-V, whose marks were 2 powers of ten, 50% and 85%, was missed. For the 50 with this case's charges, the mean error was −2.6, with a standard deviation of 3.1. For the 4 with this ion, the mean error was −5.2. Too few have this ligand to give an error for those.", "pKa": {"ωB97M-V": 0.6, "PBE0-D3(BJ)": 3.4, "r²SCAN-D4": 3.7, "LC-ωPBE-D3(BJ)": 3.2}, "agreement": "The 4 methods agree in sign, and span 3.1. They share the structures and the model of the water, whose errors aren't in that spread.", "in_another_continuum": {"ωB97M-V in C-PCM": 1.1}}], "free_energy's_parts_kJ_per_mol": {"ωB97M-V energy in a vacuum": 1104.3, "ωB97M-V SMD solvation": 92.0, "the protons' cited hydration": -1112.5, "B3LYP-D4 nuclear motion, with spin and symmetry": -80.4, "total with no outer waters": 3.3, "ωB97M-V change to the model with outer waters": 24.4, "total with 12 outer waters": 27.8}, "species": [{"species": "[Ga(CH₃N₅)₂(OH)₂(H₂O)₂]⁺", "spin": "singlet", "coordination_number": 6, "shape": "octahedral", "opposite_each_other": ["H₂O and ring N (like atom 1) of CH₃N₅", "H₂O and ring N (like atom 1) of CH₃N₅", "OH and OH"], "bonds_to_the_centre": [{"donor": "ring N (like atom 1) of CH₃N₅", "B3LYP-D4_lengths_Å": [2.082, 2.084], "ωB97M-V_bond_orders": [0.41, 0.41]}, {"donor": "OH", "B3LYP-D4_lengths_Å": [1.893, 1.893], "ωB97M-V_bond_orders": [0.59, 0.59]}, {"donor": "H₂O", "B3LYP-D4_lengths_Å": [2.156, 2.156], "ωB97M-V_bond_orders": [0.29, 0.29]}], "ωB97M-V_charges_e": {"Ga": 1.23, "CH₃N₅, on average": 0.24, "OH, on average": -0.55, "H₂O, on average": 0.19}, "the_ligands'_movable_protons_are_on": {"ring N (like atom 1)": 2}, "most_positive_proton": {"on": "O", "ωB97M-V_charge_e": 0.435, "B3LYP-D4_bond_length_Å": 0.971}, "ωB97M-V_levels_eV": {"highest filled": -9.536, "lowest empty": 0.557}, "ωB97M-V_dipole_D": 3.18, "ωB97M-V_SMD_solvation_energy_kJ_per_mol": -308.0, "B3LYP-D4_zero_point_energy_kJ_per_mol": 543.7, "symmetry_number": 2, "searched": {"relaxations by the learned potential": 308, "constitutions ranked by DFT": 32, "forms that DFT began to relax": 9}, "other_forms": [{"form": "[Ga(CH₃N₅)₂(OH)₂(H₂O)]⁺", "spin": "singlet", "shape": "trigonal bipyramidal", "donors": {"ring N (like atom 1) of CH₃N₅": 2, "OH": 2, "H₂O": 1}, "the_ligands'_movable_protons_are_on": {"ring N (like atom 1)": 2}, "free_energy_above_it_with_no_outer_waters_kJ_per_mol": {"ωB97M-V": -3.3, "PBE0-D3(BJ)": -6.7, "r²SCAN-D4": 1.1, "LC-ωPBE-D3(BJ)": -10.7}}, {"form": "[Ga(CH₃N₅)₂(OH)₂]⁺", "spin": "singlet", "shape": "tetrahedral", "donors": {"ring N (like atom 1) of CH₃N₅": 2, "OH": 2}, "the_ligands'_movable_protons_are_on": {"ring N (like atom 1)": 2}, "free_energy_above_it_with_no_outer_waters_kJ_per_mol": {"ωB97M-V": -3.9, "PBE0-D3(BJ)": -13.1, "r²SCAN-D4": 3.4, "LC-ωPBE-D3(BJ)": -18.8}}], "B3LYP-D4_harmonic_wavenumbers_cm⁻¹": "4 24 32 71 101 108 117 144 154 167 171 175 183 190 206 210 226 235 237 260 272 282 284 303 316 332 340 422 441 446 451 500 566 587 588 591 610 689 691 719 724 762 764 770 771 862 868 1046 1046 1066 1066 1085 1086 1136 1139 1195 1196 1348 1349 1463 1464 1487 1490 1530 1531 1562 1565 1702 1706 3248 3250 3582 3582 3641 3641 3742 3744 3797 3801 3821 3822", "B3LYP-D4_atoms_Å": "Ga 0.000 0.000 0.000; N 0.318 -0.342 -3.456; C 0.855 0.737 -2.902; N 0.835 1.051 -1.593; N 1.468 2.238 -1.449; N 1.875 2.668 -2.576; N 1.508 1.753 -3.505; H 0.444 -0.537 -4.444; H -0.059 -1.040 -2.793; N 2.302 0.672 2.537; C 2.596 -0.308 1.692; N 1.840 -0.720 0.657; N 2.482 -1.753 0.068; N 3.578 -1.999 0.667; N 3.680 -1.113 1.686; H 2.967 0.967 3.244; H 1.456 1.219 2.303; O 0.029 1.487 1.171; O -0.373 -1.531 -1.048; O -0.919 -0.994 1.678; O -1.941 0.643 -0.681; H 1.728 1.882 -4.493; H 4.485 -1.116 2.314; H 0.283 2.291 0.695; H 0.297 -2.215 -0.901; H -1.563 -1.674 1.419; H -1.389 -0.395 2.282; H -2.402 1.210 -0.040; H -2.554 -0.083 -0.885", "forms_compared_with_outer_waters": {"about": "Each is from its own search, and as DFT left it. Their free energies are by ωB97M-V and the learned potential's vibrations, and are unsure by about 10 kJ/mol. ", "forms": [{"form": "[Ga(CH₃N₅)₂(OH)₂(H₂O)₂]⁺", "spin": "singlet", "shape": "octahedral", "donors": {"ring N (like atom 1) of CH₃N₅": 2, "OH": 2, "H₂O": 2}, "the_ligands'_movable_protons_are_on": {"ring N (like atom 1)": 2}, "free_energy_kJ_per_mol": 0}, {"form": "[Ga(CH₃N₅)₂(OH)₂(H₂O)]⁺", "spin": "singlet", "shape": "trigonal bipyramidal", "donors": {"ring N (like atom 1) of CH₃N₅": 2, "OH": 2, "H₂O": 1}, "the_ligands'_movable_protons_are_on": {"ring N (like atom 1)": 2}, "free_energy_kJ_per_mol": 5}]}, "its_clusters_with_outer_waters": [{"hydrogen_bonds_given_to_the_outer_waters": 9, "hydrogen_bonds_taken_from_them": 4, "ωB97M-V_charge_on_them_e": 0.33, "B3LYP-D4_bonds_to_the_centre_Å": {"ring N (like atom 1) of CH₃N₅": [2.094, 2.097], "OH": [1.91, 1.926], "H₂O": [2.082, 2.132]}, "ωB97M-V_chemical_potential_less_that_with_no_outer_waters_kJ_per_mol": -14.2}], "the_first_cluster's_B3LYP-D4_atoms_Å": "Ga 0.000 0.000 0.000; N 0.468 0.173 -3.513; C 0.740 1.253 -2.789; N 0.595 1.382 -1.456; N 0.972 2.638 -1.130; N 1.333 3.280 -2.172; N 1.200 2.445 -3.226; H 0.668 0.150 -4.517; H 0.193 -0.658 -2.971; N 2.440 0.399 2.523; C 2.811 -0.174 1.372; N 2.014 -0.480 0.333; N 2.786 -1.072 -0.606; N 3.992 -1.157 -0.196; N 4.042 -0.608 1.038; H 3.179 0.755 3.146; H 1.534 0.882 2.470; O 0.040 1.369 1.354; O -0.225 -1.364 -1.317; O -0.621 -1.291 1.511; O -2.020 0.535 -0.420; H 1.435 2.734 -4.208; H 4.936 -0.556 1.582; H 0.422 2.172 0.965; H 0.234 -2.193 -1.081; H -1.036 -2.143 1.188; H -1.251 -0.928 2.197; H -2.454 0.993 0.336; H -2.566 -0.245 -0.668; O -2.295 -0.396 3.398; H -2.533 0.478 3.002; H -3.115 -0.912 3.394; O 6.342 -0.373 2.517; H 7.075 0.092 2.037; H 6.727 -1.187 2.876; O -1.668 -3.602 0.663; H -2.227 -3.230 -0.052; H -0.837 -3.873 0.205; O -2.764 -1.953 -1.322; H -1.775 -1.797 -1.461; H -3.147 -2.113 -2.197; O 4.728 1.218 4.127; H 5.375 0.650 3.649; H 4.720 0.879 5.035; O 1.801 2.935 -5.856; H 1.210 3.554 -6.311; H 1.544 2.040 -6.182; O 1.083 0.319 -6.406; H 0.346 0.182 -7.023; H 1.797 -0.244 -6.745; O -2.458 1.869 1.938; H -1.461 1.819 1.793; H -2.678 2.797 2.105; O 8.236 1.011 1.146; H 8.489 0.578 0.315; H 9.074 1.133 1.621; O 0.791 -3.933 -0.538; H 1.492 -3.966 0.164; H 1.006 -4.642 -1.162; O 2.596 -3.968 1.494; H 2.192 -3.362 2.167; H 3.450 -3.569 1.270; O 1.279 -2.358 3.271; H 0.591 -2.011 2.659; H 1.812 -1.568 3.464"}, {"species": "[Ga(CH₂N₅)(CH₃N₅)(OH)₂(H₂O)]", "spin": "singlet", "coordination_number": 5, "shape": "trigonal bipyramidal", "opposite_each_other": ["H₂O and ring N (like atom 1) of CH₃N₅"], "bonds_to_the_centre": [{"donor": "ring N (like atom 1) of CH₂N₅", "B3LYP-D4_lengths_Å": [1.977], "ωB97M-V_bond_orders": [0.48]}, {"donor": "ring N (like atom 1) of CH₃N₅", "B3LYP-D4_lengths_Å": [2.062], "ωB97M-V_bond_orders": [0.42]}, {"donor": "OH", "B3LYP-D4_lengths_Å": [1.843, 1.85], "ωB97M-V_bond_orders": [0.69, 0.67]}, {"donor": "H₂O", "B3LYP-D4_lengths_Å": [2.256], "ωB97M-V_bond_orders": [0.26]}], "ωB97M-V_charges_e": {"Ga": 1.26, "CH₃N₅": 0.26, "CH₂N₅": -0.59, "OH, on average": -0.53, "H₂O": 0.13}, "the_ligands'_movable_protons_are_on": {"ring N (like atom 1)": 1}, "most_positive_proton": {"on": "O", "ωB97M-V_charge_e": 0.428, "B3LYP-D4_bond_length_Å": 0.971}, "ωB97M-V_levels_eV": {"highest filled": -9.323, "lowest empty": 0.629}, "ωB97M-V_dipole_D": 9.69, "ωB97M-V_SMD_solvation_energy_kJ_per_mol": -185.2, "B3LYP-D4_zero_point_energy_kJ_per_mol": 447.5, "symmetry_number": 1, "searched": {"relaxations by the learned potential": 308, "constitutions ranked by DFT": 32, "forms that DFT began to relax": 9}, "other_forms": [{"form": "[Ga(CH₂N₅)(CH₃N₅)(OH)₂]", "spin": "singlet", "shape": "tetrahedral", "donors": {"ring N (like atom 1) of CH₃N₅": 1, "ring N (like atom 1) of CH₂N₅": 1, "OH": 2}, "the_ligands'_movable_protons_are_on": {"ring N (like atom 1)": 1}, "free_energy_above_it_with_no_outer_waters_kJ_per_mol": {"ωB97M-V": -7.1, "PBE0-D3(BJ)": -13.7, "r²SCAN-D4": -6.1, "LC-ωPBE-D3(BJ)": -15.4}}, {"form": "[Ga(CH₃N₅)₂(OH)₃]", "spin": "singlet", "shape": "trigonal bipyramidal", "donors": {"ring N (like atom 1) of CH₃N₅": 2, "OH": 3}, "the_ligands'_movable_protons_are_on": {"ring N (like atom 1)": 2}, "free_energy_above_it_with_no_outer_waters_kJ_per_mol": {"ωB97M-V": 7.4, "PBE0-D3(BJ)": 3.5, "r²SCAN-D4": 0.8, "LC-ωPBE-D3(BJ)": 3.4}}], "B3LYP-D4_harmonic_wavenumbers_cm⁻¹": "23 39 50 65 94 119 131 163 168 173 191 194 212 220 226 236 256 266 283 296 320 325 368 445 453 524 577 581 612 614 680 685 716 733 754 762 770 791 838 875 1042 1044 1066 1083 1111 1138 1141 1167 1189 1193 1344 1351 1470 1486 1494 1539 1548 1586 1614 1706 3354 3507 3536 3581 3608 3647 3793 3822 3826", "B3LYP-D4_atoms_Å": "Ga 0.000 0.000 0.000; N 0.590 3.410 -0.660; C 0.687 2.978 0.590; N 0.453 1.728 1.031; N 0.680 1.715 2.366; N 1.028 2.871 2.769; N 1.041 3.684 1.686; H 0.772 4.381 -0.892; H 0.292 2.724 -1.365; N 1.290 -3.079 0.868; C 2.168 -2.035 0.662; N 3.496 -2.110 0.648; N 3.919 -0.869 0.324; N 2.917 -0.072 0.155; N 1.782 -0.781 0.350; H 1.757 -3.947 1.127; H 0.529 -2.864 1.514; O -0.242 0.940 -1.575; O -1.329 -0.509 1.171; O -0.294 -1.885 -1.204; H 1.292 4.670 1.763; H -0.324 0.359 -2.343; H -1.716 -1.361 0.925; H 0.080 -2.648 -0.712; H -1.227 -2.105 -1.359", "forms_compared_with_outer_waters": {"about": "Each is from its own search, and as DFT left it. Their free energies are by ωB97M-V and the learned potential's vibrations, and are unsure by about 10 kJ/mol. ", "forms": [{"form": "[Ga(CH₂N₅)(CH₃N₅)(OH)₂(H₂O)]", "spin": "singlet", "shape": "trigonal bipyramidal", "donors": {"ring N (like atom 1) of CH₃N₅": 1, "ring N (like atom 1) of CH₂N₅": 1, "OH": 2, "H₂O": 1}, "the_ligands'_movable_protons_are_on": {"ring N (like atom 1)": 1}, "free_energy_kJ_per_mol": 0}, {"form": "[Ga(CH₂N₅)(CH₃N₅)(OH)₂(H₂O)₂]", "spin": "singlet", "shape": "octahedral", "donors": {"ring N (like atom 1) of CH₃N₅": 1, "ring N (like atom 1) of CH₂N₅": 1, "OH": 2, "H₂O": 2}, "the_ligands'_movable_protons_are_on": {"ring N (like atom 1)": 1}, "free_energy_kJ_per_mol": 6}, {"form": "[Ga(CH₂N₅)(CH₃N₅)(OH)₂]", "spin": "singlet", "shape": "tetrahedral", "donors": {"ring N (like atom 1) of CH₃N₅": 1, "ring N (like atom 1) of CH₂N₅": 1, "OH": 2}, "the_ligands'_movable_protons_are_on": {"ring N (like atom 1)": 1}, "free_energy_kJ_per_mol": 23}]}, "its_clusters_with_outer_waters": [{"hydrogen_bonds_given_to_the_outer_waters": 4, "hydrogen_bonds_taken_from_them": 7, "ωB97M-V_charge_on_them_e": -0.17, "B3LYP-D4_bonds_to_the_centre_Å": {"ring N (like atom 1) of CH₂N₅": [1.988], "ring N (like atom 1) of CH₃N₅": [2.079], "OH": [1.858, 1.867], "H₂O": [2.14]}, "ωB97M-V_chemical_potential_less_that_with_no_outer_waters_kJ_per_mol": -5.9}], "the_first_cluster's_B3LYP-D4_atoms_Å": "Ga 0.000 0.000 0.000; N 0.439 3.352 -1.131; C 0.758 3.042 0.131; N 0.652 1.839 0.717; N 1.175 1.957 1.957; N 1.581 3.148 2.159; N 1.322 3.856 1.044; H 0.341 4.331 -1.387; H -0.082 2.636 -1.647; N 1.475 -2.996 0.926; C 2.294 -1.942 0.589; N 3.624 -1.962 0.503; N 3.968 -0.733 0.090; N 2.926 0.015 -0.062; N 1.838 -0.721 0.231; H 2.000 -3.855 1.086; H 0.866 -2.790 1.732; O -0.553 0.794 -1.587; O -1.188 -0.242 1.419; O -0.487 -1.918 -0.815; H 1.722 4.824 0.899; H -0.720 0.141 -2.282; H -1.912 -0.837 1.137; H 0.040 -2.614 -0.360; H -1.440 -2.102 -0.595; O 2.128 -0.186 3.621; H 1.811 0.545 3.047; H 1.406 -0.853 3.555; O 6.311 0.686 0.607; H 6.669 1.052 -0.215; H 5.543 0.124 0.326; O -3.010 -1.976 0.067; H -3.644 -1.362 -0.393; H -3.519 -2.758 0.327; O -0.017 -1.876 3.190; H -0.518 -1.246 2.601; H -0.628 -2.136 3.894; O -2.953 2.015 -0.931; H -2.104 1.602 -1.223; H -2.829 2.141 0.038; O 3.316 2.305 -1.734; H 3.136 1.559 -1.115; H 2.439 2.684 -1.912; O -4.597 -0.136 -1.095; H -4.778 -0.286 -2.035; H -4.024 0.678 -1.066; O 4.597 4.294 -0.243; H 4.788 3.799 0.590; H 4.147 3.622 -0.808; O 2.743 6.092 0.551; H 2.456 6.646 -0.191; H 3.474 5.517 0.192; O -2.418 2.139 1.811; H -3.202 2.007 2.365; H -1.978 1.249 1.763; O 5.072 2.725 1.995; H 4.205 2.385 2.267; H 5.512 1.967 1.535; O 2.085 0.914 6.140; H 1.211 1.321 6.234; H 2.077 0.514 5.235"}], "notes_on_the_results": {"doubts": ["[Ga(CH₃N₅)₂(OH)₂(H₂O)₂]⁺: In a cluster with outer waters: It has an imaginary wavenumber of 121i cm⁻¹, which was counted as real, so it may not be a minimum."]}, "run_times": ["a search by a learned potential (OrbMol-v2, with a cheap continuum), with single points and forces by B3LYP-D4 in C-PCM water in PySCF, 2 runs (28 to 29 atoms): 1,193 to 1,210 s each on 16 vCPUs (Intel Xeon).", "relaxation of the likeliest forms by B3LYP-D4 in C-PCM water, in PySCF, 2 runs (28 to 29 atoms): 928 to 987 s each on 16 vCPUs (AMD EPYC, Intel Xeon).", "a search by a learned potential (OrbMol-v2, with a cheap continuum), with single points by B3LYP-D4 in C-PCM water in PySCF (3 atoms): 18 s on 8 vCPUs (AMD EPYC).", "relaxation of the likeliest forms by B3LYP-D4 in C-PCM water, in PySCF (3 atoms): 17 s on 4 vCPUs (AMD EPYC).", "vibrations by B3LYP-D4 in C-PCM water, in PySCF (3 atoms): 5 s on 4 vCPUs (AMD EPYC).", "def2-TZVPD single points in PySCF, in four functionals in SMD water, and in ωB97M-V also in C-PCM and a vacuum (3 atoms): 11 s on 4 vCPUs (AMD EPYC).", "def2-TZVPD single points in PySCF, in four functionals in SMD water, and in ωB97M-V also in C-PCM and a vacuum, 8 runs (22 to 29 atoms): 583 to 1,239 s each on 8 vCPUs (AMD EPYC).", "vibrations by B3LYP-D4 in C-PCM water, in PySCF, 5 runs (22 to 26 atoms): 698 to 1,525 s each on 16 vCPUs (AMD EPYC).", "vibrations by B3LYP-D4 in C-PCM water, in PySCF (29 atoms): 974 s on 32 vCPUs (AMD EPYC).", "a search of outer waters by a learned potential (OrbMol-v2, with a cheap continuum), 5 runs (58 to 65 atoms): 887 to 1,701 s each on 32 vCPUs (AMD EPYC, Intel Xeon).", "relaxation with outer waters by B3LYP-D4 in C-PCM water, in PySCF, 5 runs (58 to 65 atoms): 1,046 to 1,571 s each on 32 vCPUs (AMD EPYC, Intel Xeon).", "def2-TZVPD single points in PySCF, in three functionals in SMD water (65 atoms): 1,230 s on 60 vCPUs (AMD EPYC).", "def2-TZVPD single points in PySCF, in three functionals in SMD water, 4 runs (58 to 64 atoms): 943 to 1,482 s each on 32 vCPUs (AMD EPYC, Intel Xeon).", "vibrations with outer waters by B3LYP-D4 in C-PCM water, in PySCF, 8 runs (61 to 65 atoms): 2,951 to 6,982 s each on 32 vCPUs (AMD EPYC, Intel Xeon).", "a search for forms with more bound waters by a learned potential (OrbMol-v2, with a cheap continuum), with single points by B3LYP-D4 in C-PCM water in PySCF (28 atoms): 114 s on 8 vCPUs (AMD EPYC)."]}